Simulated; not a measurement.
{"formula": "K3Bi3NpS8", "space_group": "R-3m", "property": "Mössbauer parameters", "of": {"nucleus": "237Np"}, "method": {"name": "r²SCAN+rVV10", "program": "dft", "known_error": "In our tests its isomer shifts missed 6 measured ones by 6 mm/s on average, of a range of 92."}, "notes": ["The parameters are for atoms at rest. They are calculated with harder PAW data than usual. Velocities are for the γ ray of 59.54 keV. The coupling is eQVzz, for the ground level's tabulated quadrupole moment Q of +3886 mb (Stone, IAEA, INDC(NDS)-0833, 2021).", "The isomer shift is against NpAl₂, from the density at the nucleus by a straight line that is fitted to the measured shifts of 6 sites. So few sites, of which only one is in a metal, make the known error itself unsure. The one of Np(VI) was missed by 16 mm/s when it was left out of the fit. We haven't compared this nucleus's calculated couplings with measured ones.", "Spin–orbit coupling is left out, which can move the gradients at and beside Bi and Np. In our tests it moved some heavy elements' by next to nothing, and Bi's in Bi₂Se₃ by over half.", "The gradients are those of the magnetic state, whose order, uneven filling of the orbitals or slight distortion can give a site a gradient or an asymmetry that the structure's symmetry forbids.", "The remaining notes are on the crystal's structure and ground state.", "A partly filled 5f shell has several states in r²SCAN, and a calculation can end in one that is up to 0.1 eV per atom above the lowest, with another gap and another ranking of the magnetic orders.", "The ground state's moments on neptunium are the spins alone, without the orbital moments that spin–orbit coupling brings. The real moments on neptunium, and their order, may be quite different, or they may vanish.", "r²SCAN puts the filled 5f levels of neptunium too high and the empty ones too low, so the real gap may be much wider than r²SCAN's.", "With spin–orbit coupling a gap in r²SCAN+rVV10 is usually too narrow, so it needn't be nearer the real one than the gap without.", "r²SCAN+rVV10 can choose the wrong magnetic order, or give one to a crystal that really has none."], "caution": "The crystal's structure or ground state is in some doubt; see the notes after the results.", "values": {"sites": {"Np": {"isomer_shift_mm_per_s": -6, "quadrupole_coupling_mm_per_s": null}}}, "structure": {"cell": {"a": 8.14, "c": 22.256}, "sites": [["K", "9d", 0.5, 0, 0.5], ["Bi", "9e", 0.5, 0, 0], ["Np", "3a", 0, 0, 0], ["S", "6c", 0, 0, 0.2622], ["S", "18h", 0.1599, 0.8401, 0.0675]], "relaxed_in": "r²SCAN+rVV10", "starting_structure": "a calculated one from the Alexandria database"}, "ground_state": {"method": "r²SCAN+rVV10", "program": "dft", "energy_above_hull_meV_per_atom": 2, "magnetic_order": "antiferromagnetic"}, "notes_on_the_results": {"notes": ["At Np the calculation gives a quadrupole coupling eQVzz of +0.82 mm/s, from Vzz = +0.42 along c and η = 0.03, with Vzz in 10²¹ V/m².", "No quadrupole coupling is given as a value, since the f shell may be partly filled, and this calculation can't be relied on for which of its orbitals are filled.", "No hyperfine field is given, since at Np it usually comes mostly from the 5f electrons' orbital moment, which needs spin–orbit coupling.", "The remaining notes are on the crystal's structure and ground state.", "The ground state's band edges weren't searched for again with spin–orbit coupling, so its gap with that may be too wide."]}, "run_times": {"this_property": ["r²SCAN+rVV10 single point with electric field gradients (30 atoms, 64 k-points, spin-polarised, 800 eV cutoff): 12 min on 16 vCPUs (Intel Xeon)."]}}